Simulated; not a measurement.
{"formula": "NaCo2Mo2O10H3", "space_group": "C2/m", "property": "infrared spectrum", "method": {"name": "r²SCAN+U (U = 2.3 eV on Co and 2.7 eV on Mo), from the harmonic vibrations at Γ and the Born charges, with those charges from Berry phases, and with the electronic permittivity in HSE06", "program": "dft", "known_error": "In our tests of r²SCAN on 200 measured infrared and Raman lines of 41 crystals, half of the frequencies were within 1.6% and nine in ten within 7%, soft ones worst, but no intensity was compared with a measurement; none of those tests was on a magnet."}, "notes": ["In our tests HSE06's electronic permittivity was 5% below the measured one in MnO, and 7 to 25% below PBEsol+U's in four oxides.", "By symmetry, the optical modes are 13Ag + 8Bg, seen in Raman spectra alone; and 12Au + 18Bu, seen in infrared spectra alone.", "Only a few kinds of bond are examined in naming a mode's motion, so it may also stretch others.", "The lines are at their harmonic, transverse frequencies, and a negative one is imaginary. Stability away from Γ wasn't calculated. Intensities are areas, averaged over directions and for a mole of the formula as it's written. A relative one has the largest as 100, and is null where symmetry forbids the line. Brackets give the direction of the field that is absorbed. Only the main shares of the kinetic energy are given.", "The remaining notes are on the crystal's structure and ground state.", "In our tests on oxides, the gap in r²SCAN with a U missed measured ones by 0.5 eV on average, and was about as often too wide as too narrow.", "r²SCAN+U can choose the wrong magnetic order, or give one to a crystal that really has none."], "caution": "Some of these results are doubtful; see the notes after them.", "structure": {"cell": {"a": 9.272, "b": 6.355, "c": 7.626, "beta": 115.71}, "sites": [["Na", "2a", 0, 0, 0], ["Co", "4f", 0.25, 0.25, 0.5], ["Mo", "4i", 0.4192, 0, 0.212], ["O", "4i", 0.1453, 0, 0.5812], ["O", "4i", 0.2617, 0, 0.9812], ["O", "4i", 0.3307, 0, 0.3832], ["O", "8j", 0.0398, 0.2742, 0.2409], ["H", "2c", 0, 0, 0.5], ["H", "4i", 0.178, 0, 0.7217]], "relaxed_in": "r²SCAN+U (U = 2.3 eV on Co and 2.7 eV on Mo)", "starting_structure": "a calculated one from the Open Quantum Materials Database"}, "values": {"infrared_active_lines": 30, "strongest_line_cm-1": null, "as_calculated_for_the_unstable_structure": {"strongest_line_cm-1": null, "its_intensity_km_per_mol": null, "total_intensity_km_per_mol": 20397, "highest_polar_longitudinal_frequency_cm-1": 3500, "lines": [{"frequency_cm-1": -594, "symmetry": "Bu (⊥ b)", "relative_intensity": 100, "raman_active": false, "kinetic_energy": "H 72%, O 15%"}, {"frequency_cm-1": 107, "symmetry": "Bg", "relative_intensity": null, "raman_active": true, "kinetic_energy": "Mo 66%, O 34%"}, {"frequency_cm-1": 110, "symmetry": "Ag", "relative_intensity": null, "raman_active": true, "kinetic_energy": "Mo 64%, O 36%"}, {"frequency_cm-1": 114, "symmetry": "Au (∥ b)", "relative_intensity": 0, "raman_active": false, "kinetic_energy": "Co 47%, O 46%"}, {"frequency_cm-1": 126, "symmetry": "Au (∥ b)", "relative_intensity": 0, "raman_active": false, "kinetic_energy": "Co 60%, O 35%"}, {"frequency_cm-1": 129, "symmetry": "Bu (⊥ b)", "relative_intensity": 2, "raman_active": false, "kinetic_energy": "Na 64%, O 33%"}, {"frequency_cm-1": 136, "symmetry": "Ag", "relative_intensity": null, "raman_active": true, "kinetic_energy": "Mo 59%, O 40%"}, {"frequency_cm-1": 153, "symmetry": "Au (∥ b)", "relative_intensity": 0, "raman_active": false, "kinetic_energy": "Na 52%, Co 29%, O 19%"}, {"frequency_cm-1": 162, "symmetry": "Bu (⊥ b)", "relative_intensity": 0, "raman_active": false, "kinetic_energy": "Na 86%"}, {"frequency_cm-1": 175, "symmetry": "Bg", "relative_intensity": null, "raman_active": true, "kinetic_energy": "O 100%"}, {"frequency_cm-1": 183, "symmetry": "Bu (⊥ b)", "relative_intensity": 0, "raman_active": false, "kinetic_energy": "O 50%, Na 28%"}, {"frequency_cm-1": 189, "symmetry": "Au (∥ b)", "relative_intensity": 2, "raman_active": false, "kinetic_energy": "Na 39%, Co 32%, O 24%"}, {"frequency_cm-1": 199, "symmetry": "Bu (⊥ b)", "relative_intensity": 0, "raman_active": false, "kinetic_energy": "O 59%, Co 19%"}, {"frequency_cm-1": 203, "symmetry": "Ag", "relative_intensity": null, "raman_active": true, "kinetic_energy": "O 91%"}, {"frequency_cm-1": 206, "symmetry": "Bu (⊥ b)", "relative_intensity": 0, "raman_active": false, "kinetic_energy": "Co 46%, Mo 32%, O 20%"}, {"frequency_cm-1": 212, "symmetry": "Au (∥ b)", "relative_intensity": 0, "raman_active": false, "kinetic_energy": "Co 44%, O 42%"}, {"frequency_cm-1": 220, "symmetry": "Au (∥ b)", "relative_intensity": 0, "raman_active": false, "kinetic_energy": "O 65%, Co 26%"}, {"frequency_cm-1": 224, "symmetry": "Bg", "relative_intensity": null, "raman_active": true, "kinetic_energy": "O 95%"}, {"frequency_cm-1": 235, "symmetry": "Bu (⊥ b)", "relative_intensity": 6, "raman_active": false, "kinetic_energy": "Co 70%, O 25%"}, {"frequency_cm-1": 254, "symmetry": "Bu (⊥ b)", "relative_intensity": 0, "raman_active": false, "kinetic_energy": "O 63%, Co 27%"}, {"frequency_cm-1": 302, "symmetry": "Bu (⊥ b)", "relative_intensity": 2, "raman_active": false, "kinetic_energy": "O 92%"}, {"frequency_cm-1": 306, "symmetry": "Bg", "relative_intensity": null, "raman_active": true, "kinetic_energy": "O 94%"}, {"frequency_cm-1": 335, "symmetry": "Ag", "relative_intensity": null, "raman_active": true, "kinetic_energy": "O 86%"}, {"frequency_cm-1": 337, "symmetry": "Bu (⊥ b)", "relative_intensity": 0, "raman_active": false, "kinetic_energy": "O 65%, Mo 17%, Co 15%"}, {"frequency_cm-1": 343, "symmetry": "Bg", "relative_intensity": null, "raman_active": true, "kinetic_energy": "O 100%"}, {"frequency_cm-1": 346, "symmetry": "Ag", "relative_intensity": null, "raman_active": true, "kinetic_energy": "O 93%"}, {"frequency_cm-1": 358, "symmetry": "Au (∥ b)", "relative_intensity": 2, "raman_active": false, "kinetic_energy": "O 72%, Co 23%"}, {"frequency_cm-1": 368, "symmetry": "Au (∥ b)", "relative_intensity": 1, "raman_active": false, "kinetic_energy": "O 83%"}, {"frequency_cm-1": 381, "symmetry": "Ag", "relative_intensity": null, "raman_active": true, "kinetic_energy": "O 96%"}, {"frequency_cm-1": 398, "symmetry": "Ag", "relative_intensity": null, "raman_active": true, "kinetic_energy": "O 93%"}, {"frequency_cm-1": 400, "symmetry": "Au (∥ b)", "relative_intensity": 2, "raman_active": false, "kinetic_energy": "O 95%"}, {"frequency_cm-1": 403, "symmetry": "Bu (⊥ b)", "relative_intensity": 4, "raman_active": false, "kinetic_energy": "O 90%"}, {"frequency_cm-1": 422, "symmetry": "Bg", "relative_intensity": null, "raman_active": true, "kinetic_energy": "O 93%"}, {"frequency_cm-1": 552, "symmetry": "Bu (⊥ b)", "relative_intensity": 20, "raman_active": false, "kinetic_energy": "O 41%, H 30%, Co 27%"}, {"frequency_cm-1": 638, "symmetry": "Ag", "relative_intensity": null, "raman_active": true, "kinetic_energy": "O 90%"}, {"frequency_cm-1": 751, "symmetry": "Ag", "relative_intensity": null, "raman_active": true, "kinetic_energy": "O 80%, Mo 20%"}, {"frequency_cm-1": 758, "symmetry": "Bu (⊥ b)", "relative_intensity": 30, "raman_active": false, "kinetic_energy": "O 82%, Mo 18%"}, {"frequency_cm-1": 817, "symmetry": "Bg", "relative_intensity": null, "raman_active": true, "kinetic_energy": "O 80%, Mo 20%"}, {"frequency_cm-1": 818, "symmetry": "Au (∥ b)", "relative_intensity": 21, "raman_active": false, "kinetic_energy": "O 79%, Mo 21%"}, {"frequency_cm-1": 830, "symmetry": "Bu (⊥ b)", "relative_intensity": 27, "raman_active": false, "kinetic_energy": "H 56%, O 37%"}, {"frequency_cm-1": 859, "symmetry": "Ag", "relative_intensity": null, "raman_active": true, "kinetic_energy": "O 86%"}, {"frequency_cm-1": 878, "symmetry": "Bu (⊥ b)", "relative_intensity": 0, "raman_active": false, "kinetic_energy": "O 64%, H 30%"}, {"frequency_cm-1": 929, "symmetry": "Ag", "relative_intensity": null, "raman_active": true, "kinetic_energy": "O 92%"}, {"frequency_cm-1": 935, "symmetry": "Bg", "relative_intensity": null, "raman_active": true, "kinetic_energy": "H 95%"}, {"frequency_cm-1": 937, "symmetry": "Au (∥ b)", "relative_intensity": 4, "raman_active": false, "kinetic_energy": "H 95%"}, {"frequency_cm-1": 942, "symmetry": "Bu (⊥ b)", "relative_intensity": 6, "raman_active": false, "kinetic_energy": "O 86%"}, {"frequency_cm-1": 1034, "symmetry": "Ag", "relative_intensity": null, "raman_active": true, "kinetic_energy": "H 90%"}, {"frequency_cm-1": 1325, "symmetry": "Au (∥ b)", "relative_intensity": 3, "raman_active": false, "kinetic_energy": "H 97%"}, {"frequency_cm-1": 1691, "symmetry": "Bu (⊥ b)", "relative_intensity": 0, "raman_active": false, "kinetic_energy": "H 96%"}, {"frequency_cm-1": 3464, "symmetry": "Bu (⊥ b)", "relative_intensity": 47, "raman_active": false, "kinetic_energy": "H 94%", "motion": "stretches O–H"}, {"frequency_cm-1": 3470, "symmetry": "Ag", "relative_intensity": null, "raman_active": true, "kinetic_energy": "H 94%", "motion": "stretches O–H"}]}}, "ground_state": {"method": "r²SCAN+U", "program": "dft", "energy_above_hull_meV_per_atom": 0, "magnetic_order": "antiferromagnetic"}, "notes_on_the_results": {"notes": ["The mode at 594i cm⁻¹ would give the strongest line if its frequency were real. No line or strength counts as a value, since the structure is unstable.", "The Born charges, as means over directions and each element's atoms, are 1.27 for Na, 2.29 for Co, 4.10 for Mo, −1.65 for O and 0.82 for H. A line's dipole needn't follow from the mean Born charges, since their principal values run from 1.81 to 2.94 for Co, from −3.49 to −0.71 for O and from 0.16 to 2.82 for H.", "An imaginary frequency means that in r²SCAN+U the crystal would distort along that vibration. Moving the atoms along the vibration at 594i cm⁻¹ would lower the space group to Cm.", "A proton lies in a short hydrogen bond, which harmonic vibrations describe poorly."]}, "run_times": {"this_property": ["r²SCAN+U finite-difference Γ-point phonons with their ground state (36 atoms, 24 k-points, spin-polarised): 13 min on 16 vCPUs (AMD EPYC).", "r²SCAN+U single point with Berry-phase polarisation, 34 runs (36 atoms, 36 k-points, spin-polarised): 20 to 59 s each on 16 vCPUs, summing to 22 min.", "HSE06 single point (36 atoms, 8 k-points, spin-polarised): 6.2 min on 16 vCPUs (AMD EPYC).", "HSE06 DFPT permittivity and Born charges with their ground state (36 atoms, 8 k-points, further k-points of its own for the field's response, spin-polarised): 6.8 min on 32 vCPUs (AMD EPYC).", "Together these used 15 vCPU-hours."]}}